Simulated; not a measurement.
{"material": "amorphous SiO₂/largely crystalline HfO₂ with an oxide layer of 50% Al and 50% Hg", "family": "dipole layers between amorphous silica and largely crystalline hafnia", "design": {"dopant": "Hg", "codopant": "Al", "share": 50}, "added_cations_1e14_per_cm2": {"Al": 3.63, "Hg": 3.63}, "method": "Learned potentials made this structure. NEP89 quenched the two films, and PET-MAD relaxed them, and then, with every mass set to 25 u, melted the middle of the stack at 5000 K, held it at 3200 K for 4.5 ps, cooled it to 1400 K in 9 ps and then to 100 K, and relaxed it. r²SCAN at 500 eV (PAW, Γ point, dipole correction) then relaxed it for up to 12 steps, towards 0.12 eV/Å. Atoms tagged 0 stayed where the potentials put them, and those tagged 2 moved as one body. The undoped stacks' and crystalline oxides' values were calculated beforehand in the DFT code, with the same PAW files. A threshold shift is the vacuum step of a blank, which is the same stack with a layer of HfO₂, less this stack's.", "check_against_measurements": "This method missed its check: for six elements, differences between mean shifts were 0.32 V off, where 0.25 was allowed and predicting no change gives 0.44. That supports a large change's direction, and not its size. The other quantities are unchecked. Measured with Al alone, in other stacks: +40 mV for each 10¹⁴/cm² (Suarez-Segovia et al., IEEE Electron Device Letters), and +0.12 V for 0.56 nm of its oxide (Zheng et al., IEEE Transactions on Electron Devices, 2022). No measured shift was compared for Hg.", "limits": "There is no silicon channel, gate metal or fixed charge, and the layer was put at the interface by hand. The potentials have no explicit long-range electrostatics. PET-MAD's energies favour large dipoles more than r²SCAN's do, so it probably exaggerates differences between layers. The slab's free faces can set its gap. The melt's height is fixed by an assumed volume for each oxide, which the added thickness mostly repeats.", "note": "This is one small glass. Its step scatters from glass to glass by 0.6 to 1.2 V, depending on the layer, so only the mean of many is a prediction. A state's shares are as the DFT code divides it among the atoms, and another division would give other shares.", "zero_of_the_shifts": "The blank only adds HfO₂ to HfO₂, which should shift nothing, yet its vacuum step lies 0.26 ± 0.05 V from that of the stack with no layer, for an unknown cause. So the zero of these shifts is unsure by about that much, and those from the blank were mostly more negative than the measured ones.", "threshold_shift_of_all_cells_V": {"mean": -0.323, "standard_error": 0.075, "cells": 103, "mean_from_the_stack_with_no_layer": -0.052}, "r2SCAN": {"vacuum_step_hafnia_less_silica_eV": -0.801, "slab_gap_eV": 2.331, "highest_filled_state_shares": {"O": 0.96, "Si": 0.0, "Hf": 0.04, "Al": 0.0, "Hg": 0.0}, "lowest_empty_state_shares": {"O": 0.35, "Si": 0.01, "Hf": 0.02, "Al": 0.01, "Hg": 0.61}, "threshold_shift_V": -0.758, "largest_force_left_eV_per_angstrom": 0.63, "dopants": {"Al": {"effective_coordination_number": 3.94, "oxygen_bond_angstrom": 1.752, "share_of_its_oxygens_on_Si": 0.36, "share_of_its_oxygens_on_Hf": 0.64}, "Hg": {"effective_coordination_number": 2.59, "oxygen_bond_angstrom": 2.3, "share_of_its_oxygens_on_Si": 0.3, "share_of_its_oxygens_on_Hf": 0.6}}, "Si_O_Si_bridges": 44, "oxygens_on_one_Si": 8, "O_O_bonds": 1}, "structure_from_the_learned_potentials": {"cell_angstrom": [10.5, 10.5, 29.0], "elements": "O O Si O O O O Si Si O O Si O O O Si O O Si Si Si O O Si O O O Si O O Si Si O O O O O Si Si O O O Si Si O O Si O O Si O O O O O O O O O Si O Si Si O O O O Si Si O O Si O Hf O Hf O Hf Hf O O Hf Hf O O O O Hf O O O O O O O Hf O Hf O Hf O Hf O O Hf O O Hf O O O Hf O Hf O O O O O Hf O O O Hf O O O O Hf Hf O Hf Hf Hf O O O Hf O O O O O Hf O Al O Hg O Hg O O O Al O Al Hg O O Hg Al O", "tags": "011101000101001110010010000011001100010010101110111010100001101011110111112211121121222211222112111112122111222222221111121112121221121222211222111111111111111111", "positions_angstrom": [[2.293, 9.936, 7.374], [8.725, 2.478, 12.228], [3.175, 0.552, 14.077], [2.679, 5.92, 10.694], [10.026, 10.475, 7.579], [9.329, 8.18, 11.052], [7.614, 9.796, 6.27], [3.198, 8.731, 6.78], [0.568, 2.601, 8.847], [3.285, 1.928, 13.223], [9.346, 1.275, 5.482], [3.915, 9.985, 11.476], [1.461, 1.271, 8.855], [9.196, 4.045, 5.614], [4.189, 4.402, 13.351], [6.445, 6.57, 9.922], [7.774, 0.69, 10.393], [6.15, 9.936, 8.426], [1.002, 10.329, 8.274], [3.938, 5.868, 14.007], [3.392, 6.002, 7.656], [3.493, 7.612, 7.932], [2.713, 3.244, 16.096], [0.441, 7.893, 5.979], [5.853, 1.203, 6.464], [0.282, 7.858, 7.621], [1.754, 5.787, 7.722], [6.083, 5.442, 6.921], [6.785, 8.139, 10.354], [5.153, 0.263, 10.76], [0.398, 6.431, 8.431], [9.341, 2.633, 6.403], [7.664, 6.068, 11.005], [3.523, 3.426, 11.022], [2.081, 8.043, 5.707], [0.166, 2.857, 7.305], [4.703, 9.292, 6.298], [2.881, 4.442, 9.947], [6.062, 10.117, 6.809], [10.09, 9.16, 5.398], [1.612, 3.927, 12.788], [6.029, 2.026, 8.925], [3.833, 6.936, 11.248], [9.2, 10.286, 6.174], [0.848, 9.412, 9.573], [1.458, 3.816, 9.458], [1.034, 9.967, 11.083], [9.614, 5.577, 7.836], [10.29, 0.441, 11.45], [3.119, 3.391, 12.623], [9.746, 2.387, 9.77], [6.267, 6.156, 8.364], [3.905, 6.978, 12.838], [4.55, 5.86, 6.455], [2.473, 0.193, 11.191], [10.116, 6.56, 5.468], [7.469, 5.895, 6.148], [5.995, 3.833, 6.925], [8.076, 2.392, 7.383], [6.303, 0.566, 9.657], [4.01, 9.997, 13.1], [9.087, 5.544, 6.259], [9.11, 1.493, 10.982], [3.85, 4.76, 8.626], [1.158, 8.537, 11.885], [0.025, 6.298, 12.612], [5.117, 6.141, 10.674], [0.171, 7.332, 11.406], [6.465, 2.39, 7.407], [5.776, 2.358, 16.371], [0.385, 6.552, 9.996], [7.887, 7.705, 11.507], [6.422, 4.31, 19.956], [1.151, 0.142, 19.362], [4.578, 0.337, 21.592], [8.07, 1.599, 23.171], [0.79, 4.078, 17.941], [0.808, 5.501, 19.442], [1.871, 4.921, 16.461], [6.316, 2.75, 23.6], [0.146, 4.807, 15.14], [8.171, 0.173, 19.482], [9.816, 4.185, 22.069], [4.528, 0.131, 18.039], [4.578, 5.587, 21.587], [9.823, 0.308, 23.546], [1.067, 0.342, 21.588], [4.572, 6.846, 23.168], [6.987, 9.072, 15.416], [5.396, 8.07, 17.355], [9.826, 8.0, 23.598], [8.073, 8.315, 21.785], [4.575, 8.314, 21.78], [6.417, 9.709, 19.97], [2.392, 5.903, 14.587], [4.571, 1.599, 23.171], [9.973, 1.399, 19.474], [4.469, 5.499, 19.409], [9.877, 9.423, 19.855], [7.732, 5.866, 19.345], [5.058, 6.257, 15.06], [1.068, 1.6, 23.17], [5.973, 5.37, 17.718], [1.067, 3.066, 21.779], [1.069, 6.85, 23.165], [9.737, 8.468, 15.68], [9.599, 6.798, 19.536], [3.653, 1.835, 17.26], [6.327, 0.309, 23.543], [4.57, 3.061, 21.776], [2.82, 5.557, 23.531], [9.823, 9.437, 22.072], [8.066, 5.592, 21.588], [2.819, 4.18, 22.066], [8.068, 3.066, 21.781], [1.062, 5.59, 21.585], [8.185, 9.507, 17.846], [2.669, 4.691, 19.977], [3.647, 7.258, 19.353], [9.716, 2.855, 18.17], [2.794, 9.647, 19.962], [2.82, 7.997, 23.597], [0.854, 6.651, 17.697], [4.65, 9.003, 19.172], [6.246, 6.994, 19.743], [6.321, 5.557, 23.544], [9.93, 1.808, 16.262], [6.32, 7.999, 23.602], [9.921, 8.061, 17.932], [6.326, 9.432, 22.074], [8.078, 0.342, 21.59], [0.128, 10.402, 15.654], [6.364, 3.326, 18.007], [6.319, 4.184, 22.071], [1.938, 1.499, 18.227], [9.818, 2.751, 23.598], [2.82, 0.308, 23.539], [8.072, 6.847, 23.172], [2.819, 2.749, 23.596], [0.643, 9.704, 17.549], [9.17, 10.468, 14.261], [1.072, 8.317, 21.774], [9.817, 5.558, 23.541], [2.823, 9.433, 22.072], [7.773, 7.987, 13.07], [4.944, 6.448, 16.764], [8.294, 4.273, 17.72], [7.798, 4.955, 13.2], [3.473, 5.727, 17.337], [9.425, 2.368, 14.202], [9.795, 4.208, 19.93], [4.462, 3.217, 18.529], [3.841, 8.487, 10.81], [7.081, 8.403, 17.047], [8.134, 6.995, 17.346], [0.954, 5.271, 13.657], [6.256, 0.468, 15.805], [7.693, 1.875, 18.542], [1.623, 0.122, 14.39], [8.514, 5.395, 15.721], [8.45, 8.898, 14.445], [3.872, 0.662, 15.499]]}, "structure_after_r2SCAN": {"cell_angstrom": [10.5, 10.5, 29.0], "elements": "O O Si O O O O Si Si O O Si O O O Si O O Si Si Si O O Si O O O Si O O Si Si O O O O O Si Si O O O Si Si O O Si O O Si O O O O O O O O O Si O Si Si O O O O Si Si O O Si O Hf O Hf O Hf Hf O O Hf Hf O O O O Hf O O O O O O O Hf O Hf O Hf O Hf O O Hf O O Hf O O O Hf O Hf O O O O O Hf O O O Hf O O O O Hf Hf O Hf Hf Hf O O O Hf O O O O O Hf O Al O Hg O Hg O O O Al O Al Hg O O Hg Al O", "tags": "011101000101001110010010000011001100010010101110111010100001101011110111112211121121222211222112111112122111222222221111121112121221121222211222111111111111111111", "positions_angstrom": [[2.293, 9.936, 7.374], [8.744, 2.273, 12.272], [3.012, 0.31, 13.971], [2.701, 5.81, 10.733], [10.026, 10.475, 7.579], [9.326, 8.099, 11.117], [7.614, 9.796, 6.27], [3.198, 8.731, 6.78], [0.568, 2.601, 8.847], [3.152, 1.731, 13.196], [9.346, 1.275, 5.482], [3.962, 9.847, 11.429], [1.461, 1.271, 8.855], [9.196, 4.045, 5.614], [4.077, 4.177, 13.258], [6.439, 6.452, 9.922], [7.798, 0.638, 10.339], [6.15, 9.936, 8.426], [1.002, 10.329, 8.274], [3.825, 5.607, 13.963], [3.392, 6.002, 7.656], [3.493, 7.612, 7.932], [2.794, 3.137, 16.16], [0.441, 7.893, 5.979], [5.853, 1.203, 6.464], [0.282, 7.858, 7.621], [1.754, 5.787, 7.722], [6.083, 5.442, 6.921], [6.781, 8.001, 10.393], [5.192, 0.184, 10.772], [0.398, 6.431, 8.431], [9.341, 2.633, 6.403], [7.733, 5.89, 10.852], [3.476, 3.249, 10.935], [2.081, 8.043, 5.707], [0.166, 2.857, 7.305], [4.703, 9.292, 6.298], [2.884, 4.37, 9.925], [6.062, 10.117, 6.809], [10.09, 9.16, 5.398], [1.516, 3.714, 12.64], [6.029, 2.026, 8.925], [3.879, 6.79, 11.289], [9.2, 10.286, 6.174], [0.845, 9.374, 9.545], [1.442, 3.825, 9.43], [1.063, 9.873, 11.06], [9.614, 5.577, 7.836], [10.329, 0.36, 11.433], [3.02, 3.169, 12.517], [9.762, 2.363, 9.796], [6.267, 6.156, 8.364], [3.883, 6.803, 12.886], [4.55, 5.86, 6.455], [2.528, 0.057, 11.118], [10.116, 6.56, 5.468], [7.469, 5.895, 6.148], [5.995, 3.833, 6.925], [8.076, 2.392, 7.383], [6.31, 0.553, 9.643], [3.983, 9.833, 13.062], [9.087, 5.544, 6.259], [9.139, 1.392, 10.946], [3.85, 4.76, 8.626], [1.187, 8.441, 11.853], [0.023, 6.183, 12.595], [5.164, 5.966, 10.745], [0.179, 7.246, 11.418], [6.465, 2.39, 7.407], [5.657, 1.836, 16.139], [0.4, 6.51, 9.996], [7.911, 7.485, 11.469], [6.35, 3.574, 19.776], [1.04, -0.491, 19.223], [4.451, -0.447, 21.432], [7.943, 0.815, 23.01], [0.615, 3.561, 17.731], [0.676, 4.842, 19.342], [1.599, 4.649, 16.331], [6.189, 1.966, 23.439], [0.068, 4.439, 15.014], [8.091, -0.438, 19.353], [9.689, 3.401, 21.908], [4.435, -0.254, 17.967], [4.45, 4.803, 21.426], [9.696, -0.476, 23.385], [0.94, -0.442, 21.427], [4.445, 6.062, 23.008], [6.855, 8.569, 15.318], [5.351, 7.612, 17.324], [9.699, 7.216, 23.437], [7.946, 7.531, 21.624], [4.448, 7.53, 21.619], [6.316, 9.031, 19.766], [2.277, 5.638, 14.53], [4.444, 0.815, 23.01], [9.864, 0.733, 19.343], [4.452, 4.664, 19.326], [9.78, 8.741, 19.678], [7.612, 5.217, 19.255], [4.911, 5.865, 15.081], [0.941, 0.816, 23.009], [5.848, 4.71, 17.533], [0.94, 2.282, 21.618], [0.942, 6.066, 23.004], [9.641, 7.923, 15.582], [9.488, 6.12, 19.384], [3.421, 1.458, 17.137], [6.2, -0.475, 23.382], [4.443, 2.277, 21.616], [2.692, 4.773, 23.37], [9.696, 8.653, 21.911], [7.939, 4.808, 21.427], [2.692, 3.396, 21.905], [7.94, 2.281, 21.62], [0.934, 4.806, 21.424], [8.16, 8.99, 17.676], [2.565, 4.027, 19.788], [3.326, 6.463, 18.744], [9.641, 2.239, 18.066], [2.64, 8.854, 19.757], [2.693, 7.213, 23.436], [0.814, 6.124, 17.622], [4.524, 8.653, 18.966], [5.998, 6.183, 19.635], [6.194, 4.773, 23.384], [9.922, 1.245, 16.164], [6.193, 7.215, 23.441], [9.802, 7.486, 17.829], [6.199, 8.648, 21.913], [7.951, -0.442, 21.429], [0.072, 9.86, 15.521], [6.334, 2.679, 17.793], [6.192, 3.4, 21.91], [1.78, 0.972, 18.14], [9.691, 1.967, 23.437], [2.693, -0.476, 23.378], [7.945, 6.063, 23.012], [2.692, 1.965, 23.436], [0.572, 9.111, 17.41], [9.078, 9.979, 14.209], [0.945, 7.533, 21.614], [9.69, 4.774, 23.38], [2.696, 8.649, 21.911], [7.7, 7.535, 13.038], [4.971, 5.995, 16.762], [8.202, 3.674, 17.57], [7.685, 4.609, 12.989], [3.373, 5.571, 17.513], [9.385, 1.922, 14.196], [9.704, 3.501, 19.782], [4.423, 2.659, 18.426], [3.922, 8.332, 10.818], [7.026, 7.908, 16.94], [7.977, 6.446, 17.273], [0.847, 5.012, 13.55], [6.147, -0.031, 15.617], [7.623, 1.242, 18.362], [1.465, -0.175, 14.167], [8.167, 4.788, 15.566], [8.362, 8.412, 14.396], [3.579, 0.315, 15.458]]}, "run_times": ["melt and quench of 2 cells with the learned potential PET-MAD, 64 runs (162 atoms): 2,296 to 6,358 s each on 4 vCPUs (AMD EPYC, Intel Xeon).", "r²SCAN relaxation, 126 runs (162 atoms): 115 to 1,462 s each on 16 vCPUs (AMD EPYC, Intel Xeon).", "HSE06 single point, 4 runs (162 atoms): 617 to 666 s each on 16 vCPUs (AMD EPYC)."]}